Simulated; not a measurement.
{"formula": "Ca5NpN5", "space_group": "C2/m", "property": "altermagnetism and spin splitting", "method": {"name": "r²SCAN", "program": "dft", "known_error": "Its classing of a given order agreed with a second analysis for all 137 antiferromagnets in our tests, so it is as sure as the calculated order and structure."}, "notes": ["These values belong to the calculated collinear order, which may well not be the real one, and another order would have others.", "The values leave out spin–orbit coupling.", "The remaining notes are on the crystal's structure and ground state.", "A partly filled 5f shell has several states in r²SCAN, and a calculation can end in one that is up to 0.1 eV per atom above the lowest, with another gap and another ranking of the magnetic orders.", "The moments on neptunium are the spins alone, without the orbital moment, which opposes the spin and is usually as large or larger. The real moments on neptunium, and their order, may be quite different, or they may vanish.", "r²SCAN puts the filled 5f levels of neptunium too high and the empty ones too low, so the real gap may be much wider than r²SCAN's.", "With spin–orbit coupling a gap in r²SCAN is usually too narrow, so it needn't be nearer the real one than the gap without.", "r²SCAN can choose the wrong magnetic order, or give one to a crystal that really has none."], "values": {"is_altermagnet": false, "largest_spin_moment_within_a_sphere_μB": 1.2}, "structure": {"cell": {"a": 11.051, "b": 4.901, "c": 6.895, "beta": 108.8}, "sites": [["Ca", "2a", 0, 0, 0], ["Ca", "4i", 0.319, 0, 0.1767], ["Ca", "4i", 0.3298, 0, 0.6542], ["Np", "2c", 0, 0, 0.5], ["N", "2d", 0, 0.5, 0.5], ["N", "4i", 0.1411, 0, 0.3495], ["N", "4i", 0.1505, 0, 0.8005]], "relaxed_in": "r²SCAN", "starting_structure": "a calculated one from the Alexandria database"}, "ground_state": {"method": "r²SCAN", "program": "dft", "energy_above_hull_meV_per_atom": 11, "magnetic_order": "antiferromagnetic"}, "notes_on_the_results": {"notes": ["In the calculated order, spins are opposed in all of the Np–Np pairs at 4.90 Å and in half at 6.04 Å. The real crystal's pattern can be another.", "It isn't an altermagnet, since a translation takes one spin's atoms to the other's, which makes the two spins' bands the same at every k-point. None of the orders that were searched is one."]}}